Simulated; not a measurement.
{"material": "C2/m NbSb₂(20-1) on Cmcm LaRh(010)", "family": "joints between two conductors", "design": {"substrate": "LaRh", "film": "NbSb2", "fit": 1}, "method": "One abrupt interface between two stoichiometric slabs in vacuum, at 0 K, with the film strained to the substrate. Indices are on the axes of each space group's standard setting. Each crystal was relaxed beforehand in r²SCAN+rVV10 in VASP. The learned potential PET-MAD ranked its faces and endings, and with D3 chose the arrangement, and but for magnetic metals and some other magnets set the film's thinning and inner displacements and each slab's far face, which DFT holds as they are. r²SCAN+rVV10 in our DFT code (PAW, 480 eV, dipole correction) relaxed up to 6 Å on each side of the interface, and the same atoms of each slab alone, for up to three pairs of endings. The values are those of the pair with the highest work of separation less the cost of its two cuts, which is the potential's less what the bare slabs gain in DFT.", "check_against_measurements": {"summary": "The works were compared with published values for 30 pairs. The 6 pairs of solid elements, whose values rest on estimated surface energies, were 0.27 J/m² off (root mean square), but the 24 of a metal on a carbide, nitride or boride, mostly measured as liquid drops and then raised by 28% (the median by which the solid metals' calculated surface energies exceed their liquids' measured surface tensions), were 1.3 J/m² too high on average, and their differences hardly beat predicting none (1.15 against 1.26 J/m²). The work functions of 41 faces, nearly all of elements, were 0.31 eV off, and 0.11 eV too low on average. Works between other compounds, and the distance, are unchecked. About a fifth of the library was added after this comparison: most of its magnets, ordered alloys and semimetals, every crystal of over 24 atoms, and those with Pr, Nd or a noble gas.", "properties": {"work of separation": {"bar": "missed, with an error in a change of 1.18 J/m², against a bar of 0.45 and 1.44 for predicting no change", "least_change_taken_as_resolved": "1.45 J/m²"}, "contact potential": {"bar": "missed, with an error in a change of 0.41 eV, against a bar of 0.30 and 0.82 for predicting no change", "least_change_taken_as_resolved": "0.45 eV"}}}, "warnings": ["Nothing tests how far the two crystals would react in time, or whether this interface could be grown. Other faces, endings or oxygen contents can give very different values."], "caution": "Some of these results are doubtful; see the notes after them.", "substrate": {"formula": "LaRh", "space_group": "Cmcm", "lattice_lengths_A": [3.966, 11.513, 4.098], "face": "(010)", "cells_in_the_ending": 1, "outer_planes_before_relaxing": "La, Rh at 0.6 Å, Rh at 2.6 Å", "on_the_relaxed_bare_face": "each element's outermost atom lies at a depth of 0.0 Å for La and 0.6 Å for Rh", "bare_work_function_eV": 2.8}, "film": {"formula": "NbSb2", "space_group": "C2/m", "lattice_lengths_A": [10.262, 3.658, 8.371], "face": "(20-1)", "cells_in_the_ending": 1, "outer_planes_before_relaxing": "Sb, Sb at 0.3 Å, Nb at 1.0 Å, Nb at 2.1 Å", "on_the_relaxed_bare_face": "each element's outermost atom lies at a depth of 0.0 Å for Sb and 1.0 Å for Nb", "note": "The lattice lengths are the unstrained crystal's, and the bare levels the strained film's.", "bare_work_function_eV": 4.9}, "fit": "5 cells of NbSb₂(20-1) on 8 of LaRh(010), with [132] along [10-2], in 130.0 Å² and 154 atoms; the film is strained by +0.2% and −2.9% in the plane and +1.1% along its normal", "values": {"work_of_separation_J_per_m2": 1.63, "shortest_distance_across_A": 2.6, "contact_potential_eV": 2.11}, "standard_errors": {}, "definitions": {"work_of_separation_J_per_m2": "The energy to part the interface into two relaxed slabs, with the film still strained.", "shortest_distance_across_A": "The shortest distance between an atom of the substrate and one of the film.", "contact_potential_eV": "The film's work function less the substrate's, on the bare faces that join."}, "search": ["the learned potential PET-MAD, with D3's dispersion, relaxed 32 placings, and has a work of separation of 1.95 J/m² for this one", "LaRh ends, before relaxing and in one cell of its face, in La, Rh at 0.6 Å, Rh at 2.6 Å", "NbSb₂ ends, before relaxing and in one cell of its face, in Sb, Sb at 0.3 Å, Nb at 1.0 Å, Nb at 2.1 Å"], "other_endings": [], "bonding": "shortest distance across 2.60 Å (Sb–Rh, the film's atom first); contacts within 1.17 times their covalent radii and 0.7 Å of both atoms' shortest: Sb–Rh 4.6 per nm² at 2.60–2.91 Å, Sb–La 10.0 per nm² at 3.11–3.60 Å, Nb–Rh 0.8 per nm² at 3.16 Å, Nb–La 1.5 per nm² at 3.60–3.69 Å", "structure": {"cell_A": [[3.966, 8.196, 0.0], [-11.898, 8.196, 0.0], [0.0, 0.0, 38.4]], "symbols": "La Rh Rh La La Rh Rh La La Rh Rh La La Rh Rh La La Rh Rh La La Rh Rh La La Rh Rh La La Rh Rh La La Rh Rh La La Rh Rh La La Rh Rh La La Rh Rh La La Rh Rh La La Rh Rh La La Rh Rh La La Rh Rh La Sb Sb Nb Nb Sb Sb Sb Sb Nb Nb Sb Sb Sb Sb Nb Nb Sb Sb Sb Sb Nb Nb Sb Sb Sb Sb Nb Nb Sb Sb Sb Sb Nb Nb Sb Sb Sb Sb Nb Nb Sb Sb Sb Sb Nb Nb Sb Sb Sb Sb Nb Nb Sb Sb Sb Sb Nb Nb Sb Sb Sb Sb Nb Nb Sb Sb Sb Sb Nb Nb Sb Sb Sb Sb Nb Nb Sb Sb Sb Sb Nb Nb Sb Sb Sb Sb Nb Nb Sb Sb", "substrate_atoms": 64, "positions_from_the_learned_potential_A": [[-5.95, 9.22, 6.91], [-3.98, 11.27, 7.48], [-7.93, 9.22, 9.49], [-5.95, 11.27, 10.01], [-7.9, 9.24, 12.49], [-5.93, 11.44, 13.04], [-5.87, 9.28, 14.75], [-3.96, 11.46, 15.53], [-5.95, 13.32, 6.91], [-7.94, 7.17, 7.48], [-7.93, 13.32, 9.49], [-9.92, 7.17, 10.01], [-7.8, 13.38, 12.5], [-9.82, 7.3, 13.18], [-5.88, 13.44, 15.2], [-7.84, 7.3, 15.73], [-1.99, 5.13, 6.91], [-0.01, 7.17, 7.48], [-3.97, 5.12, 9.49], [-1.99, 7.17, 10.01], [-4.0, 5.11, 12.49], [-2.05, 7.07, 13.02], [-2.11, 4.87, 14.83], [-0.05, 6.76, 15.66], [-1.99, 9.22, 6.91], [-3.98, 3.07, 7.48], [-3.97, 9.22, 9.49], [-1.99, 11.27, 10.01], [-3.95, 9.24, 12.48], [-2.05, 11.47, 13.04], [-2.05, 9.24, 14.79], [-4.11, 3.08, 15.52], [-5.95, 5.13, 6.91], [-3.98, 7.17, 7.48], [-3.97, 13.32, 9.49], [-5.95, 7.17, 10.01], [-3.97, 13.44, 12.51], [-5.94, 7.12, 13.05], [-5.86, 5.3, 15.26], [-3.85, 7.24, 15.7], [-9.92, 9.22, 6.91], [-7.94, 11.27, 7.48], [-0.0, 1.02, 9.49], [-9.92, 11.27, 10.01], [0.08, 0.95, 12.48], [-9.91, 10.98, 13.23], [-9.94, 9.17, 15.37], [-7.96, 11.29, 15.55], [1.98, 5.13, 6.91], [-7.94, 15.37, 7.48], [-0.0, 5.12, 9.49], [1.98, 7.17, 10.01], [-0.11, 5.0, 12.5], [2.0, 8.11, 13.86], [2.0, 5.39, 14.09], [-7.96, 15.24, 15.8], [1.98, 9.22, 6.91], [-0.01, 3.07, 7.48], [-0.0, 9.22, 9.49], [-1.99, 3.08, 10.01], [-0.13, 9.15, 12.53], [-2.05, 2.78, 12.99], [1.58, 9.05, 16.42], [-0.36, 2.63, 15.55], [-0.02, 4.09, 31.49], [-8.28, 14.15, 31.21], [-9.36, 11.56, 30.4], [-6.31, 15.19, 29.27], [-7.36, 12.62, 28.71], [1.06, 4.64, 28.33], [0.17, 2.16, 26.35], [-8.07, 12.21, 26.03], [1.2, 4.72, 25.39], [-6.11, 13.25, 24.21], [-8.74, 13.94, 23.56], [1.26, 2.7, 23.25], [-5.96, 13.32, 21.32], [2.41, 5.35, 20.94], [-10.48, 10.98, 20.32], [-7.48, 14.65, 19.31], [-8.48, 12.1, 18.54], [-0.11, 4.16, 18.25], [-10.34, 9.01, 31.49], [-6.69, 10.87, 31.21], [-7.78, 8.28, 30.4], [-4.72, 11.91, 29.27], [-5.77, 9.34, 28.71], [-9.25, 9.55, 28.33], [-10.14, 7.07, 26.35], [-6.49, 8.93, 26.03], [-9.12, 9.64, 25.39], [-4.52, 9.97, 24.21], [-7.15, 10.67, 23.56], [-9.05, 7.61, 23.25], [-4.35, 10.03, 21.31], [-7.84, 10.14, 20.82], [-8.98, 7.62, 20.24], [-5.81, 11.31, 19.28], [-5.99, 9.31, 17.39], [-10.3, 8.99, 18.07], [-4.78, 13.92, 31.49], [-5.11, 7.59, 31.21], [-6.19, 5.0, 30.4], [-3.13, 8.63, 29.27], [-4.19, 6.06, 28.71], [-7.67, 6.28, 28.33], [-4.59, 11.99, 26.35], [-4.9, 5.65, 26.03], [-7.53, 6.36, 25.39], [-2.94, 6.69, 24.21], [-5.57, 7.39, 23.56], [-3.5, 12.53, 23.25], [-2.82, 6.74, 21.28], [-6.33, 7.02, 20.83], [-3.38, 12.66, 20.21], [-4.33, 8.03, 19.23], [-5.41, 5.42, 18.02], [-5.23, 13.69, 17.96], [-3.2, 10.65, 31.49], [-3.52, 4.32, 31.21], [-0.64, 9.92, 30.4], [-1.55, 5.35, 29.27], [-2.6, 2.79, 28.71], [-2.11, 11.19, 28.33], [-3.0, 8.71, 26.35], [-3.31, 2.38, 26.03], [-1.98, 11.28, 25.39], [-1.35, 3.41, 24.21], [-3.98, 4.11, 23.56], [-1.91, 9.25, 23.25], [-1.22, 3.52, 21.25], [-4.72, 3.75, 20.9], [-1.72, 9.29, 20.38], [-2.77, 4.78, 19.13], [0.31, 10.31, 18.46], [-3.06, 10.52, 18.32], [-1.61, 7.37, 31.49], [2.03, 9.23, 31.21], [0.95, 6.64, 30.4], [0.04, 2.07, 29.27], [2.95, 7.7, 28.71], [-0.53, 7.91, 28.33], [-1.42, 5.43, 26.35], [2.24, 7.29, 26.03], [-0.39, 8.0, 25.39], [-11.66, 8.33, 24.21], [1.57, 9.03, 23.56], [-0.33, 5.97, 23.25], [-11.5, 8.44, 21.31], [0.93, 8.63, 20.9], [-0.2, 6.1, 20.3], [-1.01, 1.5, 19.17], [1.86, 7.15, 18.35], [-1.81, 7.33, 18.26]], "relaxed_positions_A": [[-5.95, 9.22, 6.91], [-3.98, 11.27, 7.48], [-7.93, 9.22, 9.49], [-5.95, 11.27, 10.01], [-7.94, 9.25, 12.54], [-5.9, 11.39, 13.13], [-5.91, 9.26, 14.89], [-3.93, 11.47, 15.57], [-5.95, 13.32, 6.91], [-7.94, 7.17, 7.48], [-7.93, 13.32, 9.49], [-9.92, 7.17, 10.01], [-7.81, 13.35, 12.54], [-9.83, 7.3, 13.28], [-5.87, 13.4, 15.25], [-7.82, 7.3, 15.81], [-1.99, 5.13, 6.91], [-0.01, 7.17, 7.48], [-3.97, 5.12, 9.49], [-1.99, 7.17, 10.01], [-3.99, 5.12, 12.55], [-2.02, 7.08, 13.09], [-2.12, 4.93, 14.99], [-0.02, 6.65, 15.86], [-1.99, 9.22, 6.91], [-3.98, 3.07, 7.48], [-3.97, 9.22, 9.49], [-1.99, 11.27, 10.01], [-3.91, 9.23, 12.49], [-2.06, 11.43, 13.11], [-2.0, 9.23, 14.9], [-4.14, 3.11, 15.64], [-5.95, 5.13, 6.91], [-3.98, 7.17, 7.48], [-3.97, 13.32, 9.49], [-5.95, 7.17, 10.01], [-3.97, 13.43, 12.53], [-5.94, 7.14, 13.15], [-5.89, 5.3, 15.32], [-3.83, 7.3, 15.78], [-9.92, 9.22, 6.91], [-7.94, 11.27, 7.48], [-0.0, 1.02, 9.49], [-9.92, 11.27, 10.01], [0.04, 0.94, 12.56], [-9.93, 11.03, 13.4], [-9.91, 9.21, 15.5], [-7.93, 11.3, 15.66], [1.98, 5.13, 6.91], [-7.94, 15.37, 7.48], [-0.0, 5.12, 9.49], [1.98, 7.17, 10.01], [-0.13, 5.02, 12.56], [2.03, 8.1, 14.03], [2.01, 5.42, 14.13], [-7.89, 15.2, 15.9], [1.98, 9.22, 6.91], [-0.01, 3.07, 7.48], [-0.0, 9.22, 9.49], [-1.99, 3.08, 10.01], [-0.05, 9.14, 12.62], [-2.04, 2.82, 13.12], [1.58, 9.07, 16.52], [-0.39, 2.61, 15.71], [-0.06, 4.09, 31.66], [-8.31, 14.15, 31.39], [-9.4, 11.56, 30.58], [-6.34, 15.18, 29.44], [-7.39, 12.62, 28.89], [1.03, 4.63, 28.51], [0.14, 2.15, 26.52], [-8.1, 12.21, 26.2], [1.16, 4.72, 25.56], [-6.14, 13.24, 24.38], [-8.77, 13.94, 23.74], [1.23, 2.69, 23.42], [-5.97, 13.35, 21.46], [2.39, 5.39, 21.08], [-10.51, 11.02, 20.45], [-7.49, 14.66, 19.44], [-8.51, 12.12, 18.63], [-0.13, 4.17, 18.39], [-10.37, 9.0, 31.66], [-6.72, 10.87, 31.39], [-7.81, 8.28, 30.58], [-4.75, 11.91, 29.44], [-5.81, 9.34, 28.89], [-9.28, 9.55, 28.51], [-10.17, 7.07, 26.52], [-6.52, 8.93, 26.2], [-9.15, 9.64, 25.56], [-4.55, 9.97, 24.38], [-7.18, 10.66, 23.74], [-9.08, 7.61, 23.42], [-4.39, 10.06, 21.45], [-7.88, 10.22, 21.0], [-8.95, 7.66, 20.37], [-5.87, 11.33, 19.43], [-5.87, 9.38, 17.49], [-10.3, 9.0, 18.2], [-4.81, 13.92, 31.66], [-5.14, 7.59, 31.39], [-6.22, 5.0, 30.58], [-3.17, 8.63, 29.44], [-4.22, 6.06, 28.89], [-7.7, 6.27, 28.51], [-4.62, 11.99, 26.52], [-4.93, 5.65, 26.2], [-7.56, 6.36, 25.56], [-2.97, 6.69, 24.38], [-5.6, 7.39, 23.74], [-3.53, 12.53, 23.42], [-2.83, 6.75, 21.44], [-6.34, 7.0, 21.02], [-3.4, 12.66, 20.35], [-4.37, 8.03, 19.36], [-5.4, 5.47, 18.12], [-5.24, 13.7, 18.08], [-3.23, 10.64, 31.66], [-3.55, 4.31, 31.39], [-0.67, 9.92, 30.58], [-1.58, 5.35, 29.44], [-2.63, 2.78, 28.89], [-2.15, 11.19, 28.51], [-3.03, 8.71, 26.52], [-3.34, 2.37, 26.2], [-2.01, 11.28, 25.56], [-1.38, 3.41, 24.38], [-4.01, 4.11, 23.74], [-1.94, 9.25, 23.42], [-1.24, 3.52, 21.41], [-4.74, 3.76, 21.03], [-1.77, 9.3, 20.51], [-2.8, 4.79, 19.26], [0.32, 10.33, 18.58], [-3.06, 10.58, 18.42], [-1.64, 7.37, 31.66], [2.0, 9.23, 31.39], [0.92, 6.64, 30.58], [0.01, 2.07, 29.44], [2.92, 7.7, 28.89], [-0.56, 7.91, 28.51], [-1.45, 5.43, 26.52], [2.21, 7.29, 26.2], [-0.42, 8.0, 25.56], [-11.69, 8.33, 24.38], [1.54, 9.02, 23.74], [-0.36, 5.97, 23.42], [-11.5, 8.45, 21.45], [0.89, 8.64, 21.05], [-0.22, 6.1, 20.43], [-1.04, 1.5, 19.31], [1.87, 7.17, 18.48], [-1.83, 7.38, 18.4]], "largest_force_eV_per_A": 0.055}, "notes_on_the_results": {"warnings": ["NbSb₂ has few states at its Fermi level, which its faces, strain or doping can therefore move, and it's calculated without spin–orbit coupling.", "The joined cell has rearranged, moving an atom of Rh in LaRh by 1.5 Å and an atom of Sb in NbSb₂ by 1.7 Å, and another search could end elsewhere."]}, "run_times": ["structure search with the learned potential PET-MAD and D3 (154 atoms): 266 s on 16 vCPUs (AMD EPYC).", "r²SCAN+rVV10 relaxation of a slab in our DFT code, 3 runs (64 to 154 atoms): 95 to 457 s each on 16 vCPUs (AMD EPYC).", "r²SCAN+rVV10 single point of a slab in our DFT code (154 atoms): 806 s on 60 vCPUs (Intel Xeon).", "r²SCAN+rVV10 single point of a slab in our DFT code, 2 runs (64 to 90 atoms): 114 to 183 s each on 16 vCPUs (AMD EPYC)."]}